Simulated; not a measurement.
{"material": "amorphous Sn₇₃Ga₁₇In₁₀ oxide", "family": "amorphous oxide semiconductors", "design": {"base": "Sn", "second": "Ga", "second_percent": 17, "third": "In", "third_percent": 10, "fourth": null, "fourth_percent": 0}, "nominal_atomic_percent": {"Ga": 5.93, "In": 3.49, "O": 65.1, "Sn": 25.48}, "method": "One cell of this glass, which learned potentials quenched from the melt and DFT then relaxed. One cell's values scatter about the glass's. Springs kept the hot anions from pairing. So fast a quench leaves more disorder than a real glass has, and the composition may really crystallise or unmix. VASP then calculated the cells in r²SCAN+rVV10 at one k-point, without spin. A cell counts as relaxed if no force is over 0.15 eV/Å. A learned potential proposes how the ions follow a strain or a field, and directions in which it slides are pinned. That can leave one cell's modulus a fifth too high. The moduli are Voigt's averages, an upper bound. Neighbours are counted within 1.32 times the cation's usual distance to its three nearest anions, and their means are over the cations. The mean bond length averages each kind of bond's median. The formation energy is from the elements' crystals and molecules, whose runs had their own cutoff and k-meshes, with no correction. The electrons' responses are plain r²SCAN's. The spectrum is of independent electrons on a finer mesh, with the empty bands raised by HSE06's shift. Tauc's line is fitted where α is 30,000 to 200,000 per cm, and no gap is given where it ends well below the cells' lowest transitions. The index is at 633 nm, from ε∞ in a finite field, with that spectrum's dispersion.", "check_against_measurements": {"summary": "Against measurements on dense films and bulk glasses of oxides and oxynitrides, this method's mean error, and its root-mean-square error in a change, were: density 1% low and 5% (45 cases); Young's modulus 18% low and 21% (29 cases); index 1% high and 3% (34 cases); dielectric constant κ 3% low and 37% (76 cases); Tauc gap 13% low and 23% (31 cases, and 1 with no value). Over amorphous materials of all sorts, they were 1% high and 2% for 50 bond lengths, and 1% high and 13% for 53 coordination numbers. No formation energy or thermal conductivity was compared.", "properties": {"density": {"bar": "met", "least_change_taken_as_resolved": "12%"}, "Young's modulus": {"bar": "missed, with an error in a change of 21% (23% among films), against a bar of 11% and 64% for predicting no change", "least_change_taken_as_resolved": "26%"}, "refractive index": {"bar": "missed, with an error in a change of 4.1% among films, against a bar of 3.5% and 19% for predicting no change", "least_change_taken_as_resolved": "7%"}, "dielectric constant κ": {"bar": "missed, with an error in a change of 37% (45% among films), against a bar of 15% and 90% for predicting no change", "least_change_taken_as_resolved": "57%"}, "mean bond length": {"bar": "missed, with an error in a change of 2.7% among films, against a bar of 2% and 22% for predicting no change", "least_change_taken_as_resolved": "4%"}, "mean coordination number": {"bar": "missed, with an error in a change of 13% (15% among films), against a bar of 10% and 69% for predicting no change", "least_change_taken_as_resolved": "17%"}}}, "atoms_in_the_cell": {"Ga": 6, "In": 4, "O": 67, "Sn": 26}, "density_g_per_cm3": 6.222, "youngs_modulus_gpa": 104.836, "mean_coordination": 5.611, "mean_bond_length_angstrom": 2.051, "formation_energy_ev_per_atom": -1.763, "bulk_modulus_gpa": 106.772, "shear_modulus_gpa": 39.225, "failures": [], "structure_from_the_learned_potential": {"cubic_cell_side_angstrom": 11.066, "positions_angstrom": {"Ga": [[1.628, 8.7, 2.724], [9.038, 4.89, 4.262], [10.417, 9.19, 11.005], [4.761, 2.124, 7.55], [6.431, 7.607, 5.425], [9.369, 5.539, 8.605]], "In": [[3.499, 5.858, 10.35], [3.499, 9.545, 5.085], [9.141, 4.129, 0.978], [4.272, 5.035, 6.971]], "O": [[5.156, 0.672, 1.453], [2.008, 1.579, 8.826], [3.712, 6.58, 8.348], [1.557, 10.063, 4.053], [2.875, 9.866, 1.646], [7.356, 10.669, 4.017], [4.064, 4.834, 4.848], [5.565, 9.238, 5.672], [9.774, 9.501, 9.174], [5.815, 3.523, 7.12], [3.351, 2.36, 6.267], [7.635, 1.184, 1.966], [2.079, 7.507, 6.026], [2.509, 4.133, 10.982], [3.318, 8.034, 3.465], [5.564, 5.58, 9.987], [0.863, 1.947, 5.694], [0.617, 7.353, 3.562], [4.785, 2.815, 3.335], [3.456, 10.365, 9.672], [0.879, 8.43, 0.951], [2.029, 1.809, 3.296], [11.058, 3.182, 0.536], [9.27, 9.011, 2.932], [3.499, 3.566, 8.474], [9.443, 3.277, 5.238], [9.964, 4.063, 2.876], [10.336, 5.946, 5.263], [5.307, 0.303, 7.213], [8.702, 6.527, 3.292], [4.829, 5.542, 1.842], [9.854, 1.523, 9.899], [8.059, 1.345, 7.217], [8.342, 4.334, 7.851], [9.898, 5.217, 10.336], [8.129, 7.038, 8.598], [0.233, 3.8, 8.392], [10.616, 6.828, 7.871], [10.594, 1.379, 2.337], [6.59, 1.771, 5.176], [10.512, 9.017, 5.941], [1.659, 8.682, 8.946], [5.871, 6.815, 3.868], [9.782, 10.676, 0.867], [7.137, 0.17, 9.933], [5.837, 6.501, 6.793], [1.977, 5.005, 6.706], [0.853, 10.554, 10.454], [5.694, 8.674, 9.439], [3.664, 7.591, 0.434], [8.23, 7.824, 5.771], [5.002, 3.027, 0.302], [6.974, 3.872, 2.364], [1.412, 4.161, 4.113], [7.76, 5.827, 0.772], [4.93, 1.477, 9.396], [1.483, 6.209, 9.795], [7.91, 9.93, 7.466], [7.292, 4.697, 5.011], [2.278, 1.404, 0.558], [10.934, 0.146, 7.552], [9.27, 7.861, 0.164], [6.386, 8.501, 1.625], [2.26, 10.467, 6.597], [4.299, 0.151, 3.891], [7.596, 3.23, 10.888], [9.982, 0.544, 4.57]], "Sn": [[0.634, 4.434, 10.211], [10.903, 2.552, 3.977], [5.757, 4.736, 3.678], [1.654, 6.931, 7.918], [5.397, 10.54, 9.06], [3.22, 0.642, 2.2], [8.146, 7.585, 1.672], [6.951, 10.961, 6.009], [9.109, 11.024, 2.79], [6.562, 1.569, 0.198], [1.607, 10.69, 8.514], [0.031, 1.168, 0.356], [2.431, 9.078, 10.893], [3.358, 2.452, 10.262], [7.73, 3.202, 6.402], [6.222, 4.611, 0.595], [1.274, 5.979, 4.954], [9.275, 8.371, 7.543], [6.152, 6.973, 8.68], [0.452, 10.838, 5.612], [6.063, 1.126, 3.323], [4.781, 7.547, 2.212], [9.044, 0.29, 8.647], [1.649, 2.97, 7.329], [3.107, 3.042, 4.405], [9.824, 7.786, 4.443]]}}, "structure_relaxed_by_dft": {"cubic_cell_side_angstrom": 11.036, "positions_angstrom": {"Ga": [[1.567, 8.676, 2.675], [8.98, 4.883, 4.271], [10.329, 9.176, 10.969], [4.887, 1.905, 7.298], [6.429, 7.473, 5.396], [9.561, 5.398, 8.529]], "In": [[3.548, 5.831, 10.23], [3.448, 9.384, 5.091], [9.153, 4.169, 0.969], [4.305, 4.975, 7.004]], "O": [[5.152, 0.632, 1.459], [1.886, 1.679, 8.847], [3.716, 6.624, 8.244], [1.527, 10.0, 4.044], [2.755, 9.84, 1.601], [7.387, 10.625, 4.026], [4.052, 4.763, 4.88], [5.555, 9.11, 5.574], [9.839, 9.486, 9.121], [5.812, 3.458, 7.196], [3.351, 2.418, 6.355], [7.617, 1.18, 2.046], [2.138, 7.544, 5.936], [2.556, 4.185, 0.066], [3.236, 7.939, 3.406], [5.612, 5.551, 9.912], [0.904, 2.069, 5.705], [0.571, 7.31, 3.498], [4.709, 2.731, 3.345], [3.434, 10.336, 9.701], [0.784, 8.358, 0.899], [1.994, 1.732, 3.345], [0.007, 3.196, 0.516], [9.287, 9.005, 2.923], [3.25, 3.857, 8.589], [9.401, 3.249, 5.229], [9.938, 4.107, 2.874], [10.318, 5.927, 5.247], [5.317, 0.077, 7.189], [8.617, 6.536, 3.324], [4.792, 5.477, 1.795], [9.803, 1.528, 9.88], [8.019, 1.296, 7.176], [8.338, 4.331, 7.829], [9.937, 5.341, 10.376], [8.261, 6.959, 8.571], [0.178, 3.982, 8.459], [10.691, 6.806, 7.794], [10.553, 1.44, 2.323], [6.388, 1.657, 5.271], [10.509, 9.014, 5.924], [1.654, 8.714, 8.852], [5.808, 6.715, 3.839], [9.778, 10.688, 0.881], [7.063, 0.213, 9.933], [5.908, 6.4, 6.817], [1.921, 5.048, 6.637], [0.86, 10.552, 10.423], [5.713, 8.628, 9.366], [3.654, 7.561, 0.397], [8.217, 7.816, 5.757], [5.045, 2.964, 0.211], [6.91, 3.797, 2.345], [1.434, 4.182, 4.018], [7.72, 5.824, 0.819], [4.745, 1.486, 9.156], [1.54, 6.301, 9.786], [7.94, 9.855, 7.475], [7.225, 4.612, 4.99], [2.298, 1.446, 0.557], [10.914, 0.211, 7.51], [8.971, 8.037, 0.106], [6.302, 8.504, 1.697], [2.294, 10.502, 6.583], [4.249, 0.038, 3.87], [7.64, 3.222, 10.873], [9.999, 0.577, 4.57]], "Sn": [[0.716, 4.552, 10.305], [10.886, 2.594, 3.958], [5.688, 4.655, 3.648], [1.718, 6.954, 7.851], [5.346, 10.509, 9.12], [3.197, 0.622, 2.184], [8.063, 7.596, 1.708], [6.938, 10.775, 5.994], [9.13, 11.016, 2.799], [6.618, 1.572, 0.292], [1.617, 10.733, 8.498], [0.062, 1.195, 0.342], [2.364, 8.992, 10.821], [3.342, 2.515, 10.191], [7.708, 3.168, 6.416], [6.217, 4.58, 0.57], [1.29, 5.991, 4.886], [9.328, 8.32, 7.526], [6.312, 6.942, 8.67], [0.491, 10.835, 5.595], [5.996, 1.038, 3.366], [4.718, 7.475, 2.188], [9.059, 0.292, 8.59], [1.591, 3.095, 7.38], [3.045, 2.992, 4.455], [9.799, 7.774, 4.438]]}}, "run_times": ["melt and quench on the learned potential PET-MAD-S 1.6 (with VASP's single points, to correct its pressure), 6 runs (98 to 103 atoms): 2,206 to 5,264 s each on 16 vCPUs (AMD EPYC, Intel Xeon).", "r²SCAN+rVV10 relaxation in VASP, 6 runs (98 to 103 atoms): 790 to 5,624 s each on 16 vCPUs (AMD EPYC).", "r²SCAN response to a field in VASP, 4 runs (98 to 103 atoms): 2,043 to 3,093 s each on 16 vCPUs (AMD EPYC).", "r²SCAN+rVV10 force constants in VASP, 4 runs (98 to 103 atoms): 1,497 to 3,671 s each on 16 vCPUs (AMD EPYC, Intel Xeon).", "r²SCAN+rVV10 elastic constants in VASP, 6 runs (98 to 103 atoms): 2,592 to 3,974 s each on 16 vCPUs (AMD EPYC).", "HSE06 levels in VASP, 4 runs (98 to 103 atoms): 274 to 424 s each on 16 vCPUs (AMD EPYC).", "r²SCAN optical spectrum in VASP, 4 runs (98 to 103 atoms): 1,221 to 2,357 s each on 16 vCPUs (AMD EPYC, Intel Xeon).", "r²SCAN response to a field in VASP (again, by damped steps, as the Born charges had missed their sum rule) (103 atoms): 4,614 s on 16 vCPUs (Intel Xeon)."]}